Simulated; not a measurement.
{"formula": "Pd2Ge", "space_group": "P-62m", "property": "core-level shift in X-ray photoemission", "of": {"line": "Ge 3d", "reference": "germanium, in space group 227"}, "method": {"name": "r²SCAN without spin–orbit coupling, with a core electron lifted to the Fermi level on one atom in a supercell of 81 atoms, and the valence electrons relaxed (ΔSCF). Our own script subtracts the reference crystal's result", "program": "VASP 6.6.1, with our DFT code and pydefect 0.10.1 for a charged supercell's images", "known_error": "In our tests on 43 lines of metals it missed the measured shifts by 0.3 eV on average, and Pd's and Pt's in intermetallics were about 0.6 too high."}, "notes": ["The reference is counted from its valence band's top, so the shift is higher than it would be from its Fermi level, by up to its gap. The reference's hole is corrected for its periodic images, and that is subtracted with it.", "The sites of Ge are numbered as the structure lists them, and a value without a site is the mean over its atoms.", "A positive shift is a higher binding energy than the reference's. The initial-state part is from the level's depth in the ground state, and the screening part is positive where the hole is screened less well than in the reference. Satellites, vibrations and surfaces are left out.", "The level's depth is from the crystal's own cell, and the screening part from two runs of the supercell with the same settings, with the hole and without. There the hole's atom is a species of its own, and the others may have softer PAW files.", "The reference was calculated at its measured structure."], "caution": "The crystal's structure or ground state is in some doubt; see the notes after the results.", "values": {"binding_energy_from_the_fermi_level_eV": 29.14, "binding_energy_shift_eV": -0.22, "initial_state_part_eV": 0.14, "screening_part_eV": -0.35, "binding_energy_from_the_fermi_level_by_site_eV": {"Ge1": 29.07, "Ge2": 29.18}, "binding_energy_shift_by_site_eV": {"Ge1": -0.29, "Ge2": -0.18}, "initial_state_part_by_site_eV": {"Ge1": 0.04, "Ge2": 0.19}, "screening_part_by_site_eV": {"Ge1": -0.32, "Ge2": -0.37}, "counted_from": "the Fermi level", "reference_counted_from": "the valence band's top"}, "structure": {"cell": {"a": 6.672, "c": 3.512}, "sites": [["Pd", "3f", 0.393, 0, 0], ["Pd", "3g", 0.7328, 0, 0.5], ["Ge", "1a", 0, 0, 0], ["Ge", "2d", "1/3", "2/3", 0.5]], "relaxed_in": "r²SCAN", "starting_structure": "a calculated one from the Materials Project"}, "ground_state": {"method": "r²SCAN", "program": "our DFT code", "energy_above_hull_meV_per_atom": 0, "magnetic_order": "none"}, "notes_on_the_results": {"notes": ["The remaining notes are on the crystal's structure and ground state.", "Learned potentials relaxed some other structures of this formula and put them higher, and DFT didn't calculate them, so one may still be lower."]}, "run_times": {"this_property": ["Our DFT code, r²SCAN DFPT permittivity and Born charges with their ground state (2 atoms, 9×9×9 k-mesh, 12×12×12 non-uniform k-mesh for the field's response in a reduced basis): 34 s on 4 vCPUs (Intel Xeon).", "pydefect, image-charge correction: 2 s on 4 vCPUs (AMD EPYC).", "Its runs, timed or not, include those on its reference."]}}